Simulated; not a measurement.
{"formula": "Y3Au3Sb4", "space_group": "I-43d", "property": "Mössbauer parameters", "of": {"nucleus": "121Sb"}, "method": {"name": "r²SCAN", "program": "dft", "known_error": "In our tests its isomer shifts missed 16 measured ones by 0.5 mm/s on average, and its quadrupole couplings missed 83 measured ones of various elements, three of them Sb's, by 10% in the median."}, "notes": ["The parameters are for atoms at rest. Velocities are for the γ ray of 37.13 keV. The coupling is eQVzz, for the ground level's tabulated quadrupole moment Q of −543 mb (Stone, IAEA, INDC(NDS)-0833, 2021).", "The isomer shift is against InSb, from the density at the nucleus by a straight line that is fitted to the measured shifts of 16 sites. In our tests that line put InSb itself at +0.47 mm/s, and not at zero. How well it ranks similar crystals hasn't been tested.", "Spin–orbit coupling is left out, which can move the gradients at and beside Au and Sb. In our tests it moved some heavy elements' by next to nothing, and Bi's in Bi₂Se₃ by over half."], "caution": "The crystal's structure or ground state is in some doubt; see the notes after the results.", "structure": {"cell": {"a": 9.908}, "sites": [["Y", "12a", 0.375, 0, 0.25], ["Au", "12b", 0.875, 0, 0.25], ["Sb", "16c", 0.0867, 0.0867, 0.0867]], "relaxed_in": "r²SCAN", "starting_structure": "a measured one from the Crystallography Open Database"}, "values": {"sites": {"Sb": {"isomer_shift_mm_per_s": 0.46, "quadrupole_coupling_mm_per_s": 9.74, "Vzz_1e21_V_per_m2": -22.2, "asymmetry": 0, "Vzz_axis": "along ⟨111⟩"}}}, "ground_state": {"method": "r²SCAN", "program": "dft", "energy_above_hull_meV_per_atom": 0, "magnetic_order": "none"}, "notes_on_the_results": {"notes": ["By Löwdin's projections, Sb's valence shell holds 1.65 s and 3.81 p electrons, of which the p orbital along the axis of Vzz holds 1.40 electrons, and the two across it 1.21 each on average. These counts move charge from anions to cations, so they compare only between sites with like neighbours, and to about 0.03 electron. In our tests an imbalance of under 0.2 electron followed the gradient poorly. In a few test crystals an s electron was worth about −19 mm/s of shift, and a p electron +1.", "The remaining notes are on the crystal's structure and ground state.", "Without spin–orbit coupling, a narrow gap in r²SCAN of a compound of Sb, Te, Hg or Tl can be too wide as well as too narrow."]}, "run_times": {"this_property": ["r²SCAN single point with electric field gradients (20 atoms, 5×5×5 k-mesh): 27 s on 4 vCPUs (AMD EPYC).", "r²SCAN single point (20 atoms, 5×5×5 k-mesh): 48 s on 4 vCPUs (AMD EPYC).", "Together these used 5.0 vCPU-minutes."]}}